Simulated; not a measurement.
{"material": "amorphous B₆₆Al₂₄Ba₁₀ oxide", "family": "silicate glasses and oxynitrides", "design": {"base": "B", "second": "Ba", "second_percent": 10, "third": "Al", "third_percent": 24, "fourth": null, "fourth_percent": 0, "nitrogen": 0}, "nominal_atomic_percent": {"Al": 9.8, "B": 26.94, "Ba": 4.08, "O": 59.18}, "method": "One cell of this glass, which learned potentials quenched from the melt and DFT then relaxed. One cell's values scatter about the glass's. Springs kept the hot anions from pairing. So fast a quench leaves more disorder than a real glass has, and the composition may really crystallise or unmix. VASP then calculated the cells in r²SCAN+rVV10 at one k-point, without spin. A cell counts as relaxed if no force is over 0.15 eV/Å. A learned potential proposes how the ions follow a strain or a field, and directions in which it slides are pinned. That can leave one cell's modulus a fifth too high. The moduli are Voigt's averages, an upper bound. Neighbours are counted within 1.32 times the cation's usual distance to its three nearest anions, and their means are over the cations. The mean bond length averages each kind of bond's median. The formation energy is from the elements' crystals and molecules, whose runs had their own cutoff and k-meshes, with no correction. The electrons' responses are plain r²SCAN's. The spectrum is of independent electrons on a finer mesh, with the empty bands raised by HSE06's shift. Tauc's line is fitted where α is 30,000 to 200,000 per cm, and no gap is given where it ends well below the cells' lowest transitions. The index is at 633 nm, from ε∞ in a finite field, with that spectrum's dispersion.", "check_against_measurements": {"summary": "Against measurements on dense films and bulk glasses of oxides and oxynitrides, this method's mean error, and its root-mean-square error in a change, were: density 1% low and 5% (45 cases); Young's modulus 18% low and 21% (29 cases); index 1% high and 3% (34 cases); dielectric constant κ 3% low and 37% (76 cases); Tauc gap 13% low and 23% (31 cases, and 1 with no value). Over amorphous materials of all sorts, they were 1% high and 2% for 50 bond lengths, and 1% high and 13% for 53 coordination numbers. No formation energy or thermal conductivity was compared.", "properties": {"density": {"bar": "met", "least_change_taken_as_resolved": "12%"}, "Young's modulus": {"bar": "missed, with an error in a change of 21% (23% among films), against a bar of 11% and 64% for predicting no change", "least_change_taken_as_resolved": "26%"}, "refractive index": {"bar": "missed, with an error in a change of 4.1% among films, against a bar of 3.5% and 19% for predicting no change", "least_change_taken_as_resolved": "7%"}, "dielectric constant κ": {"bar": "missed, with an error in a change of 37% (45% among films), against a bar of 15% and 90% for predicting no change", "least_change_taken_as_resolved": "57%"}, "Tauc gap": {"bar": "missed, with an error in a change of 23%, against a bar of 9% and 39% for predicting no change", "least_change_taken_as_resolved": "26%"}, "mean bond length": {"bar": "missed, with an error in a change of 2.7% among films, against a bar of 2% and 22% for predicting no change", "least_change_taken_as_resolved": "4%"}, "mean coordination number": {"bar": "missed, with an error in a change of 13% (15% among films), against a bar of 10% and 69% for predicting no change", "least_change_taken_as_resolved": "17%"}}}, "atoms_in_the_cell": {"Al": 10, "B": 28, "Ba": 4, "O": 61}, "density_g_per_cm3": 2.889, "youngs_modulus_gpa": 62.742, "mean_coordination": 4.214, "mean_bond_length_angstrom": 1.849, "formation_energy_ev_per_atom": -2.806, "static_dielectric_constant": 6.79, "refractive_index": 1.587, "tauc_gap_ev": 6.964, "bulk_modulus_gpa": 45.923, "shear_modulus_gpa": 24.657, "electronic_dielectric_constant": 2.486, "hse06_gap_between_levels_at_gamma_ev": 6.34, "failures": [], "structure_from_the_learned_potential": {"cubic_cell_side_angstrom": 10.685, "positions_angstrom": {"Al": [[10.587, 6.014, 7.493], [9.198, 5.195, 9.648], [6.602, 5.45, 2.801], [5.876, 8.604, 8.238], [8.357, 9.24, 3.151], [6.043, 0.606, 6.918], [8.835, 3.782, 1.451], [2.041, 6.534, 5.976], [10.52, 8.825, 7.989], [2.479, 8.025, 8.425]], "B": [[8.652, 7.04, 6.018], [4.575, 3.966, 2.975], [6.134, 3.198, 1.145], [3.175, 8.554, 4.525], [8.389, 7.974, 9.55], [0.749, 0.893, 0.142], [8.237, 4.799, 5.081], [4.657, 6.349, 7.173], [5.809, 3.328, 8.106], [2.513, 5.147, 3.46], [8.898, 6.659, 1.866], [8.02, 4.22, 7.419], [9.453, 0.842, 1.804], [9.017, 0.282, 6.401], [0.57, 5.459, 1.877], [1.336, 1.604, 4.223], [1.268, 6.143, 10.199], [6.991, 8.92, 5.491], [4.854, 7.392, 3.498], [4.268, 0.012, 4.734], [4.407, 3.138, 10.101], [2.538, 2.385, 0.829], [1.778, 0.03, 9.359], [10.364, 10.479, 4.33], [4.543, 5.546, 5.01], [3.963, 1.53, 2.814], [4.155, 10.342, 8.741], [0.361, 2.811, 2.226]], "Ba": [[2.486, 3.021, 7.275], [8.407, 0.546, 9.505], [1.373, 8.614, 1.941], [7.215, 1.875, 4.178]], "O": [[4.886, 6.945, 4.813], [9.605, 8.644, 9.5], [3.078, 3.074, 10.457], [1.052, 5.172, 6.519], [0.789, 0.347, 3.77], [4.735, 2.552, 3.266], [9.031, 5.871, 5.381], [1.011, 7.548, 7.384], [9.16, 4.808, 7.881], [5.623, 2.314, 7.291], [2.012, 1.693, 5.334], [7.259, 8.755, 9.31], [4.704, 3.728, 8.914], [0.228, 5.76, 9.312], [9.548, 0.592, 5.153], [1.134, 2.666, 3.365], [3.127, 0.514, 8.887], [1.123, 2.261, 0.934], [9.36, 7.38, 7.117], [3.277, 4.383, 2.631], [1.348, 5.71, 3.09], [4.787, 5.201, 6.384], [0.725, 1.101, 9.398], [8.306, 6.658, 9.838], [6.355, 9.371, 6.62], [4.06, 8.951, 8.72], [1.428, 9.541, 8.616], [7.626, 7.701, 5.457], [3.268, 1.648, 1.665], [7.774, 4.521, 3.86], [9.7, 2.138, 2.261], [10.257, 6.552, 1.767], [1.784, 10.577, 0.17], [7.332, 2.777, 1.559], [2.051, 7.924, 4.871], [9.679, 10.182, 7.256], [2.141, 7.121, 9.89], [7.881, 3.915, 6.086], [3.794, 8.271, 3.259], [1.397, 5.525, 0.714], [5.227, 4.727, 4.027], [3.017, 5.433, 4.748], [3.698, 9.577, 5.275], [3.348, 6.863, 7.234], [7.104, 9.65, 4.346], [5.558, 4.297, 1.794], [5.486, 10.681, 8.522], [8.328, 7.836, 2.173], [9.055, 3.707, 10.439], [9.957, 9.261, 3.912], [7.831, 0.892, 6.764], [10.214, 0.386, 0.771], [5.141, 0.752, 5.422], [7.018, 3.966, 8.308], [8.412, 0.123, 2.271], [5.669, 6.918, 7.818], [3.933, 0.319, 3.421], [5.449, 2.583, 0.138], [10.544, 4.166, 2.014], [8.102, 5.512, 1.694], [5.727, 6.956, 2.595]]}}, "structure_relaxed_by_dft": {"cubic_cell_side_angstrom": 10.643, "positions_angstrom": {"Al": [[10.556, 5.986, 7.475], [9.173, 5.152, 9.622], [6.573, 5.44, 2.759], [5.871, 8.581, 8.228], [8.283, 9.185, 3.102], [6.016, 0.62, 6.895], [8.784, 3.75, 1.447], [2.04, 6.489, 5.972], [10.494, 8.794, 7.95], [2.489, 7.991, 8.403]], "B": [[8.633, 7.023, 5.986], [4.559, 3.951, 2.96], [6.092, 3.189, 1.107], [3.136, 8.528, 4.521], [8.383, 7.942, 9.537], [0.744, 0.898, 0.143], [8.237, 4.781, 5.033], [4.672, 6.31, 7.18], [5.752, 3.364, 8.051], [2.497, 5.117, 3.479], [8.846, 6.635, 1.805], [7.987, 4.213, 7.371], [9.397, 0.831, 1.79], [8.987, 0.289, 6.371], [0.556, 5.433, 1.904], [1.36, 1.549, 4.216], [1.274, 6.111, 10.184], [6.933, 8.871, 5.458], [4.84, 7.388, 3.488], [4.235, 0.027, 4.717], [4.358, 3.173, 10.028], [2.515, 2.399, 0.822], [1.781, 0.046, 9.316], [10.32, 10.406, 4.3], [4.553, 5.528, 5.005], [3.959, 1.521, 2.785], [4.158, 10.316, 8.728], [0.345, 2.792, 2.246]], "Ba": [[2.397, 2.953, 7.309], [8.358, 0.557, 9.468], [1.366, 8.557, 1.904], [7.191, 1.868, 4.143]], "O": [[4.876, 6.936, 4.808], [9.602, 8.615, 9.475], [3.032, 3.093, 10.396], [1.047, 5.126, 6.498], [0.803, 0.296, 3.75], [4.732, 2.54, 3.251], [9.026, 5.851, 5.358], [1.026, 7.504, 7.37], [9.126, 4.798, 7.851], [5.574, 2.308, 7.287], [2.063, 1.621, 5.315], [7.256, 8.726, 9.293], [4.643, 3.785, 8.846], [0.241, 5.71, 9.291], [9.511, 0.582, 5.114], [1.119, 2.631, 3.384], [3.134, 0.541, 8.855], [1.103, 2.257, 0.943], [9.335, 7.368, 7.093], [3.251, 4.355, 2.638], [1.327, 5.685, 3.123], [4.824, 5.176, 6.373], [0.721, 1.119, 9.348], [8.304, 6.623, 9.834], [6.321, 9.333, 6.598], [4.052, 8.922, 8.709], [1.443, 9.517, 8.565], [7.59, 7.661, 5.431], [3.265, 1.664, 1.638], [7.77, 4.521, 3.808], [9.64, 2.118, 2.267], [10.209, 6.525, 1.767], [1.788, 10.547, 0.166], [7.284, 2.749, 1.531], [2.023, 7.876, 4.87], [9.659, 10.157, 7.228], [2.127, 7.112, 9.879], [7.877, 3.885, 6.037], [3.761, 8.242, 3.254], [1.4, 5.495, 0.744], [5.227, 4.723, 4.0], [3.026, 5.398, 4.76], [3.648, 9.558, 5.267], [3.352, 6.814, 7.232], [7.027, 9.589, 4.3], [5.524, 4.289, 1.765], [5.495, 10.637, 8.509], [8.271, 7.821, 2.075], [9.035, 3.647, 10.39], [9.879, 9.198, 3.877], [7.799, 0.897, 6.733], [10.17, 0.379, 0.763], [5.121, 0.758, 5.399], [6.97, 3.994, 8.251], [8.351, 0.111, 2.242], [5.672, 6.893, 7.832], [3.924, 0.308, 3.389], [5.405, 2.601, 0.086], [10.482, 4.145, 2.032], [8.054, 5.479, 1.635], [5.724, 6.964, 2.586]]}}, "run_times": ["melt and quench on the learned potential PET-MAD-S 1.6 (with VASP's single points, to correct its pressure), 6 runs (98 to 103 atoms): 6,654 to 9,600 s each on 4 vCPUs (AMD EPYC).", "r²SCAN+rVV10 relaxation in VASP, 6 runs (98 to 103 atoms): 292 to 955 s each on 16 vCPUs (AMD EPYC, Intel Xeon).", "r²SCAN response to a field in VASP, 4 runs (98 to 103 atoms): 756 to 1,403 s each on 16 vCPUs (AMD EPYC, Intel Xeon).", "r²SCAN+rVV10 force constants in VASP, 4 runs (98 to 103 atoms): 419 to 661 s each on 16 vCPUs (AMD EPYC, Intel Xeon).", "r²SCAN+rVV10 elastic constants in VASP, 4 runs (98 to 103 atoms): 657 to 925 s each on 16 vCPUs (AMD EPYC, Intel Xeon).", "HSE06 levels in VASP, 4 runs (98 to 103 atoms): 103 to 179 s each on 16 vCPUs (AMD EPYC, Intel Xeon).", "r²SCAN optical spectrum in VASP, 4 runs (98 to 103 atoms): 346 to 581 s each on 16 vCPUs (AMD EPYC, Intel Xeon).", "r²SCAN+rVV10 elastic constants in VASP, with no result, 2 runs: 864 to 2,268 s each on 16 vCPUs (AMD EPYC)."]}